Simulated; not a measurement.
{"formula": "Ca2NiIrSn2", "space_group": "Ibam", "property": "electric field gradients and quadrupole couplings", "method": {"name": "r²SCAN", "program": "our DFT code", "known_error": "These runs use our DFT code's usual PAW data, as the ground state did."}, "notes": ["The gradients are for atoms at rest. Vzz is the tensor's principal value of largest size. A coupling is the size of eQVzz/h, for the isotope's tabulated quadrupole moment Q (Stone, IAEA, INDC(NDS)-0833, 2021).", "Spin–orbit coupling is left out, which can move the gradients at and beside Ir and Sn. In our tests it moved some heavy elements' by next to nothing, and Bi's in Bi₂Se₃ by over half.", "The gradients are those of the magnetic state, whose order, uneven filling of the orbitals or slight distortion can give a site a gradient or an asymmetry that the structure's symmetry forbids. Where it makes a site's atoms differ, the largest is given. An NQR line leaves out the hyperfine field of that order, which would split it."], "caution": "Some of these results are doubtful; see the notes after them.", "structure": {"cell": {"a": 6.256, "b": 13.973, "c": 6.265}, "sites": [["Ca", "8j", 0.2404, 0.3458, 0], ["Ni", "4a", 0, 0, 0.25], ["Ir", "4b", 0.5, 0, 0.25], ["Sn", "8j", 0.2351, 0.1021, 0]], "relaxed_in": "r²SCAN", "starting_structure": "a calculated one from the Alexandria database"}, "values": {"sites": {"Ca": {"Vzz_1e21_V_per_m2": -0.81, "asymmetry": 0.61, "isotope": "43Ca", "quadrupole_coupling_size_MHz": 0.798, "highest_NQR_line_MHz": 0.164}, "Ni": {"Vzz_1e21_V_per_m2": 3.28, "asymmetry": 0.02, "isotope": "61Ni", "quadrupole_coupling_size_MHz": 12.9, "highest_NQR_line_MHz": 6.43}, "Ir": {"Vzz_1e21_V_per_m2": -0.93, "asymmetry": 0.01, "Vzz_axis": "along c", "isotope": "191Ir", "quadrupole_coupling_size_MHz": 18.3, "highest_NQR_line_MHz": 9.17}, "Sn": {"Vzz_1e21_V_per_m2": -1.22, "asymmetry": 0.2}}}, "ground_state": {"method": "r²SCAN", "program": "our DFT code", "energy_above_hull_meV_per_atom": 42, "magnetic_order": "ferromagnetic", "kind_of_order_is_decided_in_this_method": false}, "notes_on_the_results": {"notes": ["At Ir, a coarser mesh of k-points changes the gradient by 16%.", "By Löwdin's projections in our DFT code, Ir's d orbitals hold 8.20 electrons, and dxy + dx²−y² − (dxz + dyz)/2 − dz² is +0.15, with z along the axis of Vzz. These counts move charge from anions to cations, so they compare only between sites with like neighbours, and to about 0.03 electron. A positive imbalance makes Vzz more positive, but uneven p orbitals, which aren't counted, often outweigh it.", "The gradient at Ir is less sure than the known error says.", "The gradient at Ni is less sure than the known error says. In our repeats of gradients over 0.3 × 10²¹ V/m² that passed our other checks, our DFT code's and VASP's sizes differed by over a quarter at 17 of 48 sites of Ni, against 4% of the sites of most other elements.", "At Ca, Ni and Sn, a coarser mesh of k-points may change the gradient by up to a quarter, or by 0.04 × 10²¹ V/m² where it is small.", "The remaining notes are on the crystal's structure and ground state.", "The magnetic order is undecided, since the lowest states are too close to rank with confidence. DFT often gives a metal weak moments that the real one lacks, so this one's may not be real."]}, "run_times": {"this_property": ["Our DFT code, r²SCAN single point with electric field gradients (12 atoms, 720 k-points, spin-polarised): 83 s on 16 vCPUs (Intel Xeon).", "Our DFT code, r²SCAN single point with electric field gradients on a coarser k-mesh as a check (12 atoms, 320 k-points, spin-polarised): 2.8 min on 4 vCPUs (Intel Xeon).", "Our DFT code, r²SCAN single point (12 atoms, 480 k-points, spin-polarised): 98 s on 16 vCPUs (AMD EPYC).", "Together these used 59 vCPU-minutes."]}}